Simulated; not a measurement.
{"formula": "CuAlS2", "space_group": "P-4m2", "property": "point defect", "of": {"defect": "Al on S's site"}, "method": {"name": "r²SCAN supercell at one k-point, searched from several starting structures in PBEsol, corrected for its size, and set against HSE06's band edges", "program": "VASP 6.6.1, with our DFT code for the band edges and the permittivity, and pydefect 0.10.1 for the correction"}, "notes": ["Charges from +3 to −3 were calculated, in a supercell of 48 atoms whose images lie 9.9 Å apart. There, at one mean-value k-point, away from Γ, VASP relaxed 23 defect structures with PBEsol, and then, with r²SCAN, the best at each charge that the defect held. A relaxation stops, often at its first step in the second functional, once it is predicted to gain under 4 meV more in the first or 8 meV in the second, and that gain is counted. One that runs out of steps may have up to 50 meV left. The size correction (after Kumagai and Oba) uses a static permittivity of 7.7 to 8.2 by axis.", "The remaining notes are on the crystal's structure and ground state.", "r²SCAN puts Cu's and Ag's filled d levels too high, so such a compound's gap is typically 0.6 to 1.1 eV too narrow, and can close."], "caution": "Some of these results are doubtful; see the notes after them.", "structure": {"cell": {"a": 3.709, "c": 5.326}, "sites": [["Cu", "1a", 0, 0, 0], ["Al", "1c", 0.5, 0.5, 0.5], ["S", "2g", 0, 0.5, 0.2529]], "relaxed_in": "r²SCAN", "starting_structure": "a calculated one from the Open Quantum Materials Database"}, "values": {"host_band_gap_eV": 2.76, "stable_charges": [1, 0, -1], "transition_levels": [{"charges": "+1/0", "above_valence_band_eV": 1.13, "below_conduction_band_eV": 1.62}, {"charges": "0/-1", "above_valence_band_eV": 1.64, "below_conduction_band_eV": 1.12}], "formation_energy_with_fermi_level_at_valence_band_top_eV": {"+2": 4.0, "+1": 3.45, "0": 4.58, "-1": 6.22, "-2": 9.32}, "formation_energy_with_fermi_level_in_mid_gap_eV": 4.58, "growth_for_these_energies": {"favours_the_defect": "most", "chemical_potentials_from_elements_at_0_K_eV": {"Al": -1.15, "S": -1.34}, "in_equilibrium_with": ["elemental Cu", "solid CuAl₅S₈ from the Materials Project"]}, "opposite_growth": {"chemical_potentials_from_elements_at_0_K_eV": {"Al": -3.19, "S": 0.0}, "in_equilibrium_with": ["elemental S", "solid Cu₂AlS₃ from Alexandria"], "adds_to_formation_energy_eV": 3.38}, "unpaired_electrons": {"+1": 0, "0": 1, "-1": 0}, "capture_of_a_carrier": {"charge_before": 1, "captures": "electron", "zero_phonon_line_eV": 1.62, "relaxation_energy_eV": 0.25, "mean_phonon_energy_meV": 33, "huang_rhys_factor": 7.4, "classical_barrier_to_nonradiative_capture_eV": 1.93, "emission_peak_if_radiative_eV": 1.38, "emission_width_at_300_K_eV": 0.28}}, "ground_state": {"method": "r²SCAN", "program": "our DFT code", "energy_above_hull_meV_per_atom": 13, "magnetic_order": "none"}, "notes_on_the_results": {"notes": ["Aligned by the mean electrostatic potential, HSE06's valence-band top lies 0.79 eV below r²SCAN's, and its conduction-band bottom level with r²SCAN's, whose gap is 1.97 eV with the supercell's settings. Unless it is said below, a deep level stays put while those edges move, so its depth changes by that edge's shift.", "At a charge of −1, it has 2 Cu at 2.37 Å and 2 Al at 2.47 Å, where S had 2 Al at 2.27 Å and 2 Cu at 2.29 Å, and 2 Cu atoms have moved 0.9 to 1.1 Å off their sites. At a charge of 0, with one unpaired electron and 50% of the atoms' spin on one Al and two Cu, it has 2 Al at 2.49 Å and 2 Cu at 2.51 Å, where S had 2 Al at 2.27 Å and 2 Cu at 2.29 Å, and lies 0.3 Å off the site. At a charge of +1, it has 2 Al at 2.53 Å and 2 Cu at 2.56 Å, where S had 2 Al at 2.27 Å and 2 Cu at 2.29 Å.", "At a charge of +1 the defect can capture an electron from the conduction-band bottom, which frees 1.62 eV. The atoms then move, by 2.2 amu^½ Å in mass-weighted distance, and give 0.25 eV to phonons, so the emission peaks at 1.38 eV. Of that relaxation, 0.08 eV is the correction for the cell's size, mostly for the ions' polarisation beyond it. The motion and its forces are only those within the cell. By the forces that set off that motion, the phonons' mean energy is 33 meV, and so the Huang–Rhys factor is 7.4. That makes the band 0.21 eV wide at half its height in the cold, and 0.28 eV at 300 K. The two states' parabolas cross 1.9 eV up, which is the classical barrier to capture without light. Any error in HSE06's gap passes into these energies. Stiff modes rule the phonons' mean energy, so the Huang–Rhys factor is a lower bound. In our tests in GaN, this method's emission peaks were 0.15 to 0.9 eV too low.", "These further numbers aren't settled. At a charge of 0 the search for a trapped hole found one that is bound by 0.95 eV, but only 14% of it lies on its leading atom. The distortion that traps the hole costs 0.31 eV, so that its light would peak at 1.50 eV.", "With the Fermi level at the valence-band top, the formation energy is 5.14 eV at a charge of +3 and 13.13 eV at −3. By these runs those charges are never stable, and in a larger cell the defect may not keep them.", "At a charge of +2, where it isn't stable, the last carriers may be the band's own, which only so small a cell holds near the defect. Only the nearest neighbours are listed, so longer bonds may be left out. HSE06 often makes so wide a gap too narrow, by a few tenths of an eV or, in the widest, by over 2 eV, so levels may lie further from one edge or both than is given, and one just inside the true gap may be missed. The edges' error also passes into the formation energies of charged states, and of those with a shallow or localised carrier.", "The remaining notes are on the crystal's structure and ground state.", "The crystal lies 13 meV per atom above another structure of this formula, a measured one (COD 9009930) in space group I-42d."], "on_the_method": {"known_error": "This sort of defect wasn't checked systematically, but donors' levels deeper than 0.1 eV were 0.4 eV from measured ones on average, and anion vacancies' 0.6 eV; formation energies were 0.5 eV off for Schottky and Frenkel pairs, nearly all in halides, and a like calculation of neutral oxygen vacancies was 0.8 eV off."}}, "run_times": {"this_property": ["Our DFT code, r²SCAN single point (4 atoms, 108 k-points): 5 s on 4 vCPUs (AMD EPYC).", "Our DFT code, HSE06 single point with band energies (4 atoms, 108 k-points, bands at 1 k-point): 11 s on 16 vCPUs (AMD EPYC).", "Our DFT code, r²SCAN single point with band energies (4 atoms, 256 k-points, bands at 4 k-points): 6 s on 4 vCPUs (AMD EPYC).", "Our DFT code, r²SCAN DFPT Γ-point phonons, permittivity and Born charges with their ground state (4 atoms, 192 k-points, further k-points of its own for the field's response): 41 s on 4 vCPUs (AMD EPYC).", "pydefect, finite-size charge corrections, 32 runs: 2 to 3 s each on 4 vCPUs, summing to 70 s.", "Its runs, timed or not, include those on the perfect crystal, and any on an element, but not those behind its hull of competing phases."]}}